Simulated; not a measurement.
{"formula": "Nb12In3Sb", "space_group": "Pmmm", "property": "Mössbauer parameters", "of": {"nucleus": "121Sb"}, "method": {"name": "r²SCAN", "program": "dft", "known_error": "In our tests its isomer shifts missed 16 measured ones by 0.5 mm/s on average, and its quadrupole couplings missed 83 measured ones of various elements, three of them Sb's, by 10% in the median."}, "notes": ["The parameters are for atoms at rest. Velocities are for the γ ray of 37.13 keV. The coupling is eQVzz, for the ground level's tabulated quadrupole moment Q of −543 mb (Stone, IAEA, INDC(NDS)-0833, 2021).", "The hyperfine field rests on the calculated magnetic order, leaves out its orbital and dipolar parts, and isn't given as a value. At Sb in Pd₂MnSb it was 15% too large (Phys. Rev. C 13, OSTI 7362589).", "The isomer shift is against InSb, from the density at the nucleus by a straight line that is fitted to the measured shifts of 16 sites. In our tests that line put InSb itself at +0.47 mm/s, and not at zero. How well it ranks similar crystals hasn't been tested.", "Spin–orbit coupling is left out, which can move the gradients at and beside In and Sb. In our tests it moved some heavy elements' by next to nothing, and Bi's in Bi₂Se₃ by over half.", "The gradients are those of the magnetic state, whose order, uneven filling of the orbitals or slight distortion can give a site a gradient or an asymmetry that the structure's symmetry forbids."], "caution": "Some of these results are doubtful; see the notes after them.", "structure": {"cell": {"a": 5.296, "b": 5.304, "c": 10.618}, "sites": [["Nb", "2m", 0, 0.2509, 0], ["Nb", "2n", 0, 0.2524, 0.5], ["Nb", "2s", 0.5, 0, 0.1223], ["Nb", "2s", 0.5, 0, 0.3757], ["Nb", "4x", 0.252, 0.5, 0.2515], ["In", "1f", 0.5, 0.5, 0], ["In", "2q", 0, 0, 0.2505], ["Sb", "1h", 0.5, 0.5, 0.5]], "relaxed_in": "r²SCAN", "starting_structure": "a calculated one from the Alexandria database"}, "values": {"sites": {"Sb": {"isomer_shift_mm_per_s": 3.19, "quadrupole_coupling_mm_per_s": -0.23, "Vzz_1e21_V_per_m2": 0.53, "asymmetry": 0.54, "Vzz_axis": "along b", "contact_hyperfine_field_T": null}}}, "ground_state": {"method": "r²SCAN", "program": "dft", "energy_above_hull_meV_per_atom": 31, "magnetic_order": "ferromagnetic", "kind_of_order_is_decided_in_this_method": false}, "notes_on_the_results": {"notes": ["At Sb, a coarser mesh of k-points changes the quadrupole coupling by 0.01 mm/s.", "At Sb the calculation gives a contact hyperfine field of −1.4 T, counted as positive along the crystal's net spin moment.", "By Löwdin's projections, Sb's valence shell holds 1.35 s and 3.45 p electrons, of which the p orbital along the axis of Vzz holds 1.15 electrons, and the two across it 1.15 each on average. These counts move charge from anions to cations, so they compare only between sites with like neighbours, and to about 0.03 electron. In our tests an imbalance of under 0.2 electron followed the gradient poorly. In a few test crystals an s electron was worth about −19 mm/s of shift, and a p electron +1.", "The remaining notes are on the crystal's structure and ground state.", "The magnetic order is undecided, since the lowest states are too close to rank with confidence. DFT often gives a metal weak moments that the real one lacks, so this one's may not be real."]}, "run_times": {"this_property": ["r²SCAN single point with electric field gradients, 2 runs (16 atoms, spin-polarised): 32 s (294 k-points) and 2.3 min (648 k-points) on 16 vCPUs.", "r²SCAN single point (16 atoms, 294 k-points, spin-polarised): 83 s on 16 vCPUs (Intel Xeon).", "Together these used 67 vCPU-minutes."]}}